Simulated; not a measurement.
{"formula": "NaLiCdBr4", "space_group": "Imma", "property": "effective masses", "method": {"name": "r²SCAN+rVV10 without spin–orbit coupling or phonons, as the bare bands' conductivity masses, averaged over each edge's carriers at 300 K", "program": "The DFT code and BoltzTraP2 26.3.1", "known_error": "We have no test on bands as narrow as its holes', whose masses depend strongly on the functional, and whose real carriers often hop as small polarons, while in our tests the electrons' masses of 12 semiconductors were 8% off HSE06's."}, "notes": ["A carrier's mass is the harmonic mean over directions.", "The distance to the next band is the least at one k-point, among the states within 0.1 eV of the edge.", "The remaining notes are on the crystal's structure and ground state.", "The gap of a halide in r²SCAN+rVV10 is typically 25 to 35% too narrow, by our tests."], "caution": "Some of these results are doubtful; see the notes after them.", "structure": {"cell": {"a": 8.073, "b": 8.211, "c": 11.433}, "sites": [["Na", "4c", 0.25, 0.25, 0.25], ["Li", "4e", 0, 0.25, 0.6402], ["Cd", "4a", 0, 0, 0], ["Br", "8h", 0, 0.0029, 0.2382], ["Br", "8i", 0.2413, 0.25, 0.9965]], "relaxed_in": "r²SCAN+rVV10", "starting_structure": "a calculated one from the Alexandria database"}, "values": {"electron_mass_mₑ": 0.37, "electron_masses_by_direction_mₑ": {"along b": 0.35, "along a": 0.37, "along c": 0.39}, "electron_density_of_states_mass_mₑ": 0.36, "effective_density_of_conduction_states_at_300_K_per_cm3": 5.4e+18, "conduction_bottom_at": "Γ", "distance_to_the_next_conduction_band_eV": 0.35, "hole_mass_mₑ": 3.5, "hole_masses_by_direction_mₑ": {"along a": 2.6, "along c": 3.0, "along b": 7.4}, "hole_density_of_states_mass_mₑ": 5.0, "effective_density_of_valence_states_at_300_K_per_cm3": 2.8e+20, "valence_top_at": "Γ", "distance_to_the_next_valence_band_eV": 0.0}, "ground_state": {"method": "r²SCAN+rVV10", "program": "dft", "energy_above_hull_meV_per_atom": 22, "magnetic_order": "none"}, "notes_on_the_results": {"notes": ["A check of the slopes at some points suggests that the interpolation makes the holes about 13% too heavy."]}, "run_times": {"this_property": ["r²SCAN+rVV10 single point with band energies, 6 runs (14 atoms, 3×3×3 k-mesh): from 7 s (bands at 27 k-points) to 47 s (bands at 320 k-points) on 16 vCPUs (Intel Xeon), summing to 2.3 min.", "BoltzTraP2, band interpolation and Boltzmann transport (14 atoms, 11 bands, 523 irreducible k-points): 9 s on 4 vCPUs (AMD EPYC).", "Together these used 37 vCPU-minutes."]}}